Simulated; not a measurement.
{"formula": "LaSbS2Br2", "space_group": "P2_1/c", "property": "relaxed structure and ground state", "method": {"name": "PBE+D3", "program": "dft", "in_general": "The crystal is relaxed with density functional theory in a plane-wave PAW code, using PBE+D3, with spin. That is PBE, a GGA functional, with the D3(BJ) correction for dispersion forces. DFT starts from a learned potential's guess (PET-MAD or PET-OMat) where that lies near the starting structure, and from the starting structure too where the guess goes far. A few collinear magnetic orders are tried wherever a moment survives, and the relaxation keeps the starting symmetry unless such an order lowers it. All this is at 0 K, for perfectly ordered crystals, without zero-point energy, spin–orbit coupling or a Hubbard U."}, "values": {"volume_Å3_per_atom": 27.36, "density_g_per_cm3": 4.9, "formation_energy_eV_per_atom": -1.365, "band_gap_eV": 2.09, "least_direct_gap_eV": 2.11, "magnetic_order": "none"}, "structure": {"cell": {"a": 8.754, "b": 9.179, "c": 16.893, "beta": 104.67}, "sites": [["La", "4e", 0.1111, 0.1239, 0.2345], ["La", "4e", 0.377, 0.6139, 0.2569], ["Sb", "4e", 0.2284, 0.6552, 0.9474], ["Sb", "4e", 0.2363, 0.0496, 0.9633], ["S", "4e", 0.0277, 0.6496, 0.4508], ["S", "4e", 0.1608, 0.6769, 0.7991], ["S", "4e", 0.1654, 0.0786, 0.814], ["S", "4e", 0.4284, 0.6473, 0.4485], ["Br", "4e", 0.0496, 0.6052, 0.1224], ["Br", "4e", 0.3369, 0.5763, 0.6547], ["Br", "4e", 0.3413, 0.1881, 0.6634], ["Br", "4e", 0.4231, 0.1106, 0.3718]], "relaxed_in": "PBE+D3", "starting_structure": "a measured one from the Crystallography Open Database", "before_relaxation": {"space_group": "P2_1/c", "cell": {"a": 8.785, "b": 9.236, "c": 17.372, "beta": 104.09}, "sites": [["La", "4e", 0.1139, 0.1351, 0.2366], ["La", "4e", 0.3776, 0.6301, 0.2555], ["Sb", "4e", 0.2269, 0.6602, 0.946], ["Sb", "4e", 0.2304, 0.0446, 0.9536], ["S", "4e", 0.027, 0.6493, 0.4481], ["S", "4e", 0.1606, 0.666, 0.804], ["S", "4e", 0.1632, 0.0655, 0.8117], ["S", "4e", 0.4266, 0.6484, 0.448], ["Br", "4e", 0.0549, 0.6247, 0.1274], ["Br", "4e", 0.3385, 0.5607, 0.6593], ["Br", "4e", 0.3421, 0.1756, 0.6652], ["Br", "4e", 0.4224, 0.1276, 0.3679]]}}, "measured": ["Measured at an unlisted temperature: a = 8.785 Å, b = 9.236 Å, c = 17.372 Å and β = 104.09° (Gout et al., Journal of Solid State Chemistry 158, 218, 2001; COD 1526152). The relaxed volume is 4.0% smaller. In the measured cell, the relaxed fractional coordinates put every atom within 0.20 Å of its measured place."], "notes_on_the_results": {"notes": ["Relaxed LaSbS₂Br₂: space group P2_1/c, 48 atoms in the primitive cell, 27.36 Å³ per atom, 4.90 g/cm³", "Neighbours: La1 has 5 S at 2.94 to 3.07 Å and 4 Br at 3.09 to 3.23 Å. La2 has 3 S (1 at 2.90, 1 at 2.91 and 1 at 3.17 Å) and 6 Br at 3.08 to 3.30 Å. Sb1 has 3 S (1 at 2.43 and 2 at 2.52 Å) and 2 Br at 3.40 and 3.41 Å [SbS₃ trigonal pyramid; 2 more Br at 3.71 to 3.75 Å]. Sb2 has 5 S (3 at 2.45 to 2.55 and 2 at 3.07 to 3.16 Å) and 1 Br at 3.33 Å [SbS₃ trigonal pyramid]. S1 has 3 Sb (1 at 2.52, 1 at 2.55 and 1 at 3.16 Å, the nearest two 91° apart) and 1 La at 3.07 Å. S2 and S3 have 1 Sb at 2.43 to 2.45 Å and 3 La at 2.90 to 3.03 Å. S4 has 3 Sb (2 at 2.52 and 1 at 3.07 Å, the nearest two 92° apart) and 1 La at 3.17 Å. Br1 and Br4 have 2 La at 3.09 to 3.18 Å and 1 Sb at 3.40 to 3.41 Å. Br2 has 3 La (1 at 3.11, 1 at 3.23 and 1 at 3.30 Å) and 1 Sb at 3.33 Å. Br3 has 3 La (1 at 3.08, 1 at 3.12 and 1 at 3.17 Å). The shortest Sb–Sb distance is 3.63 Å.", "The strongest bonds, judged by their lengths, began as layers and now form a three-dimensional network. A bond that joins them, Sb–Br, has shortened from 3.60 to 3.33 Å.", "Formation energy: −1.365 eV per atom, from double hcp La (space group P6_3/mmc), rhombohedral Sb (space group R-3m), orthorhombic S₈ (space group Fddd) and solid Br₂ (space group Cmce).", "Magnetism: no moments survive from a start with parallel spins.", "Band gap (PBE+D3): 2.09 eV, indirect, from a point near k = (0.44, 0.08, −0.64) to a point near k = (0.3, 0, −0.58). At their nearest, the two edges' k-points lie 0.11 Å⁻¹ apart. The least direct gap is 2.11 eV, at a point near k = (0.39, 0, −0.61). Here k is in the reciprocal axes of the conventional cell."]}, "run_times": {"this_calculation": ["The learned potential PET-MAD, first guess at the structure, which DFT may not use (48 atoms): 16 s on 4 vCPUs (AMD EPYC).", "PBE+D3 single point (48 atoms, 12 k-points, spin-polarised): 27 s on 16 vCPUs (Intel Xeon).", "PBE+D3 relaxation, 2 runs (48 atoms): 25 s (36 k-points, 2 steps) and 32 s (12 k-points, 9 steps) on 16 vCPUs (AMD EPYC).", "PBE+D3 single point with band energies, 3 runs (48 atoms, 12 k-points): from 34 s (bands at 38 k-points) to 75 s (bands at 33 k-points) on 16 vCPUs, summing to 2.6 min.", "s-dftd3, D3 dispersion energies at several volumes (48 atoms): 1 s on 4 vCPUs (Intel Xeon).", "Together these used 65 vCPU-minutes."]}}